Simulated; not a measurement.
{"material": "amorphous SiO₂/largely crystalline HfO₂ with an oxide layer of 50% Sm and 50% Te", "family": "dipole layers between amorphous silica and largely crystalline hafnia", "design": {"dopant": "Sm", "codopant": "Te", "share": 50}, "added_cations_1e14_per_cm2": {"Sm": 3.63, "Te": 3.63}, "method": "Learned potentials made this structure. NEP89 quenched the two films, and PET-MAD relaxed them, and then, with every mass set to 25 u, melted the middle of the stack at 5000 K, held it at 3200 K for 4.5 ps, cooled it to 1400 K in 9 ps and then to 100 K, and relaxed it. r²SCAN in our DFT code at 500 eV (PAW, Γ point, dipole correction) then relaxed it for up to 12 steps, towards 0.12 eV/Å. Atoms tagged 0 stayed where the potentials put them, and those tagged 2 moved as one body. The undoped stacks' and crystalline oxides' values were calculated beforehand in our DFT code, with the same PAW files. A threshold shift is the vacuum step of a blank, which is the same stack with a layer of HfO₂, less this stack's. The learned potential is poor for open 4f shells, so it melted Y in place of Sm, and only the DFT relaxation tells the two apart. There Sm is trivalent, with its 4f electrons held in the core, so their levels are left out of the gap.", "check_against_measurements": "This method missed its check: for six elements, differences between mean shifts were 0.32 V off, where 0.25 was allowed and predicting no change gives 0.44. That supports a large change's direction, and not its size. The other quantities are unchecked. No measured shift was compared for Sm. No measured shift was compared for Te.", "limits": "There is no silicon channel, gate metal or fixed charge, and the layer was put at the interface by hand. The potentials have no explicit long-range electrostatics. PET-MAD's energies favour large dipoles more than r²SCAN's do, so it probably exaggerates differences between layers. The slab's free faces can set its gap. The melt's height is fixed by an assumed volume for each oxide, which the added thickness mostly repeats.", "note": "This is one small glass. Its step scatters from glass to glass by 0.6 to 1.2 V, depending on the layer, so only the mean of many is a prediction. A state's shares are as our DFT code divides it among the atoms, and another division would give other shares.", "caution": "Some of these results are doubtful; see the notes after them.", "zero_of_the_shifts": "The blank only adds HfO₂ to HfO₂, which should shift nothing, yet its vacuum step lies 0.26 ± 0.05 V from that of the stack with no layer, for an unknown cause. So the zero of these shifts is unsure by about that much, and those from the blank were mostly more negative than the measured ones.", "threshold_shift_of_all_cells_V": {"mean": -0.492, "standard_error": 0.078, "cells": 128, "mean_from_the_stack_with_no_layer": -0.228}, "r2SCAN": {"vacuum_step_hafnia_less_silica_eV": -1.394, "slab_gap_eV": 3.518, "highest_filled_state_shares": {"Si": 0.04, "O": 0.89, "Hf": 0.0, "Te": 0.07, "Sm": 0.0}, "lowest_empty_state_shares": {"Si": 0.01, "O": 0.45, "Hf": 0.04, "Te": 0.48, "Sm": 0.02}, "threshold_shift_V": -0.439, "largest_force_left_eV_per_angstrom": 0.066, "dopants": {"Sm": {"effective_coordination_number": 5.72, "oxygen_bond_angstrom": 2.349, "share_of_its_oxygens_on_Si": 0.41, "share_of_its_oxygens_on_Hf": 0.73}, "Te": {"effective_coordination_number": 3.35, "oxygen_bond_angstrom": 1.943, "share_of_its_oxygens_on_Si": 0.31, "share_of_its_oxygens_on_Hf": 0.46}}, "Si_O_Si_bridges": 39, "oxygens_on_one_Si": 18, "O_O_bonds": 0}, "structure_from_the_learned_potentials": {"cell_angstrom": [10.5, 10.5, 30.0], "elements": "Si O O O O Si O Si O O O O O O O O Si O O O O Si Si O Si Si Si Si O O O O O O O O O Si O O O Si Si O O O Si O Si Si Si Si O O Si O O O O O O O Si Si O O Si Si O Si O O Hf O O O Hf O O Hf O Hf Hf Hf O O O Hf Hf Hf O O O O O O O O O O O Hf O Hf Hf O O O Hf Hf O Hf O Hf O O O O O Hf Hf O O O O O Hf O O O O Hf Hf O Hf O O O O O O O Hf Hf O O Te O Sm Sm Te Te O Te O O O Sm O Sm O O O O O O", "tags": "1111100110011010000000000111011101111111110010011001101101101011000000012121111111212112121212121221222211211111112122222122211122122111222212221111111111111111111111", "positions_angstrom": [[1.487, 9.508, 11.56], [1.463, 6.081, 17.192], [0.068, 9.309, 12.36], [4.769, 9.22, 16.232], [4.114, 0.004, 10.543], [8.188, 0.898, 6.937], [1.486, 5.811, 5.288], [4.13, 0.255, 12.15], [6.168, 3.821, 11.276], [5.612, 6.841, 7.285], [10.018, 4.666, 8.547], [8.611, 3.672, 10.47], [0.61, 3.265, 11.455], [2.063, 1.444, 7.908], [8.784, 9.232, 10.411], [3.98, 1.221, 5.959], [5.26, 0.381, 6.53], [0.76, 6.857, 7.603], [5.217, 0.581, 8.131], [10.128, 4.132, 6.041], [8.543, 2.496, 7.264], [6.962, 6.324, 8.083], [1.515, 7.2, 6.197], [6.756, 0.891, 6.125], [4.861, 9.972, 9.239], [1.138, 6.58, 11.193], [9.78, 2.571, 10.768], [8.666, 2.327, 13.396], [9.312, 0.175, 5.963], [2.52, 10.412, 12.481], [7.868, 5.943, 11.854], [4.793, 1.717, 12.332], [3.102, 7.544, 6.411], [2.035, 7.931, 11.433], [4.918, 9.659, 13.099], [3.902, 1.312, 18.923], [6.254, 9.388, 9.836], [2.023, 9.693, 20.043], [1.419, 10.257, 10.121], [10.355, 1.704, 9.489], [6.757, 5.494, 9.459], [5.12, 4.298, 17.744], [1.259, 4.335, 6.002], [4.125, 8.691, 8.546], [1.6, 5.758, 9.88], [7.865, 5.227, 7.218], [2.407, 1.551, 6.278], [9.563, 7.088, 14.048], [0.631, 4.05, 12.881], [0.943, 5.465, 8.425], [9.067, 4.085, 7.296], [7.717, 9.164, 9.21], [4.953, 5.561, 16.741], [0.387, 9.993, 7.827], [8.822, 1.348, 16.375], [8.197, 2.676, 17.076], [1.448, 0.438, 5.582], [9.171, 1.636, 12.0], [4.917, 4.09, 13.551], [7.754, 7.709, 8.516], [9.604, 3.715, 13.507], [8.077, 10.421, 8.282], [7.397, 4.799, 10.809], [5.7, 3.066, 12.626], [0.643, 8.482, 5.645], [5.111, 9.277, 6.206], [0.287, 9.986, 6.204], [4.492, 8.036, 7.089], [2.027, 2.975, 5.544], [0.948, 0.635, 8.828], [1.867, 4.512, 7.505], [1.673, 3.709, 14.053], [8.496, 9.726, 23.173], [9.196, 4.213, 18.984], [4.615, 9.719, 24.66], [6.152, 2.77, 20.725], [10.234, 0.984, 20.71], [6.48, 1.039, 18.812], [7.555, 6.946, 16.208], [2.381, 6.314, 18.989], [10.118, 7.061, 10.866], [5.124, 7.856, 20.368], [0.661, 0.964, 24.27], [0.898, 6.788, 15.39], [7.381, 0.977, 22.89], [9.766, 5.354, 15.811], [6.155, 6.264, 20.751], [5.912, 0.972, 24.284], [5.692, 7.468, 16.922], [3.253, 6.21, 23.179], [0.769, 9.565, 21.08], [1.806, 9.712, 24.698], [9.429, 8.65, 18.816], [4.615, 6.214, 24.661], [3.548, 6.183, 20.917], [1.807, 6.209, 24.698], [1.839, 8.529, 18.938], [7.06, 6.226, 24.712], [1.81, 2.711, 24.697], [3.64, 1.793, 14.972], [4.665, 4.469, 22.696], [0.663, 7.962, 24.275], [4.661, 0.967, 22.698], [0.662, 4.462, 24.274], [2.41, 2.641, 19.454], [1.454, 0.635, 19.375], [4.618, 2.721, 24.653], [3.871, 4.393, 18.885], [7.726, 2.745, 19.228], [9.941, 7.899, 20.601], [6.537, 8.29, 18.554], [5.115, 1.032, 20.506], [4.968, 3.061, 16.773], [10.268, 4.57, 20.6], [9.908, 0.976, 22.686], [3.565, 2.755, 21.047], [9.912, 7.971, 22.691], [4.665, 7.962, 22.701], [9.865, 9.726, 24.644], [5.912, 4.472, 24.286], [8.498, 6.225, 23.179], [4.209, 7.296, 18.613], [7.383, 7.974, 22.893], [7.061, 2.723, 24.706], [7.058, 9.723, 24.703], [8.388, 10.394, 16.947], [5.113, 4.611, 20.657], [9.067, 1.062, 19.147], [2.134, 0.962, 22.882], [9.866, 6.22, 24.652], [8.808, 2.741, 21.055], [8.496, 2.726, 23.175], [3.251, 9.713, 23.181], [8.69, 9.721, 21.021], [7.719, 9.859, 19.103], [0.746, 8.607, 15.811], [9.91, 4.474, 22.69], [2.139, 7.961, 22.889], [7.383, 4.479, 22.895], [2.135, 4.462, 22.884], [0.833, 6.438, 20.324], [9.869, 2.722, 24.646], [5.914, 7.969, 24.288], [3.251, 2.714, 23.176], [2.016, 3.057, 16.683], [8.931, 6.205, 21.068], [1.789, 1.598, 15.38], [6.368, 4.334, 18.762], [0.314, 9.81, 17.453], [4.532, 0.913, 16.872], [9.001, 8.121, 11.974], [8.231, 5.919, 14.771], [1.343, 4.352, 19.093], [3.977, 8.49, 14.474], [6.045, 9.718, 20.583], [2.34, 0.304, 16.692], [5.404, 7.343, 14.703], [10.47, 3.91, 17.253], [3.436, 9.729, 20.851], [3.621, 4.317, 15.099], [7.096, 2.64, 13.381], [8.87, 1.419, 14.726], [0.849, 2.676, 20.799], [10.43, 1.523, 16.775], [2.755, 6.584, 14.73], [1.015, 5.618, 12.509]]}, "structure_after_r2SCAN": {"cell_angstrom": [10.5, 10.5, 30.0], "elements": "Si O O O O Si O Si O O O O O O O O Si O O O O Si Si O Si Si Si Si O O O O O O O O O Si O O O Si Si O O O Si O Si Si Si Si O O Si O O O O O O O Si Si O O Si Si O Si O O Hf O O O Hf O O Hf O Hf Hf Hf O O O Hf Hf Hf O O O O O O O O O O O Hf O Hf Hf O O O Hf Hf O Hf O Hf O O O O O Hf Hf O O O O O Hf O O O O Hf Hf O Hf O O O O O O O Hf Hf O O Te O Sm Sm Te Te O Te O O O Sm O Sm O O O O O O", "tags": "1111100110011010000000000111011101111111110010011001101101101011000000012121111111212112121212121221222211211111112122222122211122122111222212221111111111111111111111", "positions_angstrom": [[1.414, 9.51, 11.57], [1.58, 5.836, 16.723], [-0.015, 9.396, 12.382], [4.716, 8.952, 15.876], [4.0, -0.054, 10.475], [8.188, 0.898, 6.937], [1.486, 5.811, 5.288], [4.079, 0.228, 12.067], [6.151, 3.62, 10.994], [5.612, 6.841, 7.285], [10.018, 4.666, 8.547], [8.616, 3.676, 10.368], [0.553, 3.202, 11.466], [2.063, 1.444, 7.908], [8.838, 9.278, 10.348], [3.98, 1.221, 5.959], [5.26, 0.381, 6.53], [0.76, 6.857, 7.603], [5.217, 0.581, 8.131], [10.128, 4.132, 6.041], [8.543, 2.496, 7.264], [6.962, 6.324, 8.083], [1.515, 7.2, 6.197], [6.756, 0.891, 6.125], [4.861, 9.972, 9.239], [0.968, 6.569, 11.218], [9.738, 2.552, 10.676], [8.501, 2.182, 13.198], [9.312, 0.175, 5.963], [2.486, 10.376, 12.47], [7.743, 5.721, 11.932], [4.654, 1.719, 12.127], [3.102, 7.544, 6.411], [1.878, 7.907, 11.494], [4.975, 9.7, 12.957], [3.995, 1.109, 18.533], [6.259, 9.41, 9.851], [2.091, 9.485, 19.629], [1.357, 10.257, 10.139], [10.364, 1.732, 9.411], [6.737, 5.524, 9.459], [5.273, 4.152, 17.39], [1.259, 4.335, 6.002], [4.125, 8.691, 8.546], [1.492, 5.758, 9.926], [7.865, 5.227, 7.218], [2.407, 1.551, 6.278], [9.423, 7.122, 13.763], [0.452, 3.977, 12.886], [0.943, 5.465, 8.425], [9.067, 4.085, 7.296], [7.72, 9.17, 9.204], [5.108, 5.415, 16.391], [0.387, 9.993, 7.827], [8.795, 1.117, 16.061], [8.233, 2.48, 16.735], [1.448, 0.438, 5.582], [9.043, 1.558, 11.794], [4.83, 4.124, 13.185], [7.754, 7.709, 8.516], [9.433, 3.551, 13.416], [8.077, 10.421, 8.282], [7.347, 4.714, 10.75], [5.609, 3.011, 12.377], [0.643, 8.482, 5.645], [5.111, 9.277, 6.206], [0.287, 9.986, 6.204], [4.492, 8.036, 7.089], [2.027, 2.975, 5.544], [0.948, 0.635, 8.828], [1.867, 4.512, 7.505], [1.404, 3.75, 14.169], [8.584, 9.543, 22.775], [9.293, 4.028, 18.602], [4.703, 9.536, 24.261], [6.247, 2.617, 20.366], [10.329, 0.792, 20.307], [6.552, 0.885, 18.469], [7.617, 6.916, 15.943], [2.45, 6.122, 18.594], [9.958, 7.075, 10.941], [5.178, 7.711, 20.002], [0.749, 0.782, 23.872], [0.976, 6.535, 14.912], [7.469, 0.794, 22.492], [9.746, 5.33, 15.42], [6.2, 6.111, 20.39], [6.001, 0.789, 23.886], [5.737, 7.325, 16.598], [3.341, 6.028, 22.781], [0.847, 9.368, 20.674], [1.894, 9.53, 24.3], [9.414, 8.395, 18.444], [4.703, 6.031, 24.263], [3.599, 5.984, 20.521], [1.896, 6.027, 24.3], [1.887, 8.305, 18.538], [7.149, 6.043, 24.314], [1.898, 2.528, 24.299], [3.682, 1.697, 14.672], [4.753, 4.287, 22.298], [0.752, 7.78, 23.876], [4.75, 0.784, 22.3], [0.75, 4.28, 23.875], [2.477, 2.443, 18.97], [1.545, 0.421, 18.961], [4.706, 2.539, 24.255], [3.986, 4.22, 18.469], [7.82, 2.58, 18.883], [10.007, 7.698, 20.213], [6.534, 8.158, 18.235], [5.186, 0.898, 20.138], [5.151, 2.928, 16.404], [10.376, 4.392, 20.198], [9.996, 0.794, 22.288], [3.644, 2.565, 20.623], [10.001, 7.788, 22.293], [4.754, 7.779, 22.303], [9.954, 9.543, 24.246], [6.0, 4.29, 23.888], [8.587, 6.043, 22.781], [4.265, 7.109, 18.248], [7.472, 7.791, 22.495], [7.149, 2.541, 24.308], [7.146, 9.541, 24.305], [8.291, 10.184, 16.624], [5.182, 4.446, 20.273], [9.141, 0.869, 18.764], [2.223, 0.78, 22.484], [9.955, 6.038, 24.254], [8.911, 2.548, 20.67], [8.585, 2.544, 22.777], [3.339, 9.53, 22.782], [8.781, 9.544, 20.642], [7.766, 9.683, 18.776], [0.857, 8.356, 15.287], [9.998, 4.291, 22.292], [2.227, 7.778, 22.491], [7.471, 4.296, 22.497], [2.223, 4.279, 22.486], [0.906, 6.269, 19.936], [9.957, 2.539, 24.248], [6.002, 7.787, 23.89], [3.339, 2.531, 22.777], [2.124, 2.631, 16.64], [9.01, 6.011, 20.678], [1.892, 1.324, 15.149], [6.497, 4.197, 18.421], [0.34, 9.497, 17.027], [4.785, 0.714, 16.51], [8.932, 8.287, 11.994], [8.146, 5.871, 14.464], [1.447, 4.217, 18.72], [4.052, 8.257, 14.109], [6.114, 9.574, 20.256], [2.469, -0.042, 16.285], [5.552, 7.203, 14.312], [10.542, 3.74, 16.779], [3.502, 9.497, 20.438], [3.638, 4.199, 14.89], [6.943, 2.542, 13.219], [8.707, 1.151, 14.422], [0.935, 2.484, 20.337], [10.422, 1.237, 16.358], [2.904, 6.424, 14.387], [0.836, 5.582, 12.555]]}, "notes_on_the_results": {"known_limit": "Where our DFT code holds a lanthanide's 4f shell in the core, it uses pslibrary's PAW files with an added f projector. That projector was set by agreement with VASP, so a repeat in VASP isn't wholly independent. "}, "run_times": ["melt and quench of 2 cells with the learned potential PET-MAD, 64 runs (166 atoms): 2,149 to 7,914 s each on 4 vCPUs (AMD EPYC, Intel Xeon).", "r²SCAN relaxation in our DFT code, 128 runs (166 atoms): 129 to 959 s each on 16 vCPUs (AMD EPYC, Intel Xeon).", "HSE06 single point in our DFT code, 4 runs (166 atoms): 522 to 1,186 s each on 16 vCPUs (AMD EPYC, Intel Xeon)."]}